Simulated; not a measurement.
{"material": "amorphous Si₄₄Se₅₆", "family": "selector and phase-change alloys", "design": {"base": "Se", "second": "Si", "second_percent": 44, "third": null, "third_percent": 0, "fourth": null, "fourth_percent": 0}, "nominal_atomic_percent": {"Se": 56.0, "Si": 44.0}, "method": "One cell of this glass, which learned potentials quenched from the melt and DFT then relaxed. One cell's values scatter about the glass's. The melts were cooled under a load, which was chosen to bring six trial glasses near their measured densities. So fast a quench leaves more disorder than a real glass has, and the composition may really crystallise or unmix. VASP then calculated the cells in r²SCAN+rVV10 at one k-point, without spin. A cell counts as relaxed if no force is over 0.15 eV/Å. A learned potential proposes how the ions follow a strain or a field, and directions in which it slides are pinned. That can leave one cell's modulus a fifth too high. The moduli are Voigt's averages, an upper bound. Neighbours are counted within 0.4 Å of the sum of their covalent radii but not across four-membered rings, and their means are over the atoms. The mean bond length averages each kind of bond's median. The formation energy is from the elements' crystals and molecules, whose runs had their own cutoff and k-meshes, with no correction. The electrons' responses are plain r²SCAN's. The spectrum is of independent electrons on a finer mesh, with the empty bands raised by HSE06's shift. Tauc's line is fitted where α is 100,000 to 400,000 per cm. The index is at 1550 nm, from that spectrum alone. The index leaves out the defects' absorption, below the Tauc gap or under 0.25 eV in r²SCAN. A nearly gapless cell's index can be a fifth from the others'.", "check_against_measurements": {"summary": "Against measurements on chalcogenide films and glasses, this method's mean error, and its root-mean-square error in a change, were: density 3% low and 4% (32 cases, and 1 with no value); Young's modulus 14% low and 20% (32 cases); index 7% high and 11% (18 cases); dielectric constant κ 4% high and 24% (8 cases, and 2 with no value); Tauc gap 22% low and 29% (27 cases). Over amorphous materials of all sorts, they were 1% high and 2% for 50 bond lengths, and 1% high and 13% for 53 coordination numbers. Between like materials the Tauc gap did no better than predicting no change. There were too few cases to judge dielectric constant κ. No formation energy or thermal conductivity was compared.", "properties": {"density": {"bar": "met", "least_change_taken_as_resolved": "10%"}, "Young's modulus": {"bar": "missed, with an error in a change of 20%, against a bar of 13% and 44% for predicting no change", "least_change_taken_as_resolved": "22%"}, "refractive index": {"bar": "missed, with an error in a change of 11%, against a bar of 3.5% and 22% for predicting no change", "least_change_taken_as_resolved": "13%"}, "mean bond length": {"bar": "missed, with an error in a change of 2.7% among films, against a bar of 2% and 22% for predicting no change", "least_change_taken_as_resolved": "4%"}, "mean coordination number": {"bar": "missed, with an error in a change of 13% (15% among films), against a bar of 10% and 69% for predicting no change", "least_change_taken_as_resolved": "17%"}}, "failed": {"Tauc gap, between like materials": "an error in a change of 29%, against a bar of 9% and 24% for predicting no change"}}, "atoms_in_the_cell": {"Se": 56, "Si": 44}, "density_g_per_cm3": 3.413, "youngs_modulus_gpa": 27.49, "mean_coordination": 2.88, "mean_bond_length_angstrom": 2.309, "formation_energy_ev_per_atom": -0.294, "static_dielectric_constant": 7.935, "refractive_index": 2.424, "tauc_gap_ev": 2.205, "bulk_modulus_gpa": 20.626, "shear_modulus_gpa": 10.756, "electronic_dielectric_constant": 6.024, "hse06_gap_between_levels_at_gamma_ev": 0.942, "failures": [], "structure_from_the_learned_potential": {"cubic_cell_side_angstrom": 14.018, "positions_angstrom": {"Se": [[7.765, 3.142, 13.339], [12.387, 12.284, 2.272], [9.907, 13.15, 8.375], [11.302, 9.279, 0.256], [12.724, 10.01, 8.601], [4.092, 13.958, 3.026], [2.826, 3.861, 4.473], [0.758, 10.735, 13.952], [7.62, 6.023, 3.147], [1.894, 8.698, 10.351], [13.767, 3.073, 6.622], [9.1, 9.568, 3.635], [12.112, 12.375, 12.396], [4.505, 8.075, 4.362], [10.311, 6.399, 7.624], [2.619, 12.124, 8.991], [13.92, 0.322, 9.424], [4.75, 10.329, 13.207], [6.796, 4.667, 7.04], [13.997, 4.182, 1.706], [5.605, 0.226, 13.604], [6.463, 5.085, 10.65], [2.228, 10.985, 3.33], [2.687, 7.562, 1.186], [6.547, 0.144, 6.839], [6.516, 12.336, 10.336], [13.282, 6.035, 9.506], [5.667, 8.752, 9.909], [3.094, 5.71, 8.641], [2.783, 1.051, 6.81], [10.856, 1.596, 2.605], [10.983, 1.475, 12.168], [2.77, 0.094, 11.97], [11.207, 4.728, 4.319], [9.798, 2.193, 6.22], [6.914, 6.535, 13.477], [2.053, 9.32, 6.706], [13.173, 7.64, 2.618], [9.721, 10.343, 10.335], [0.128, 12.642, 6.152], [3.653, 5.205, 12.521], [7.29, 8.19, 6.415], [2.957, 2.453, 0.676], [4.594, 2.537, 9.638], [12.525, 10.105, 5.132], [8.192, 1.997, 9.503], [13.838, 6.738, 6.313], [9.333, 13.01, 4.401], [7.258, 2.186, 3.358], [10.847, 4.966, 13.874], [0.054, 6.652, 13.21], [10.053, 4.636, 10.501], [13.882, 0.867, 0.235], [0.684, 0.914, 3.656], [5.75, 11.107, 5.005], [0.677, 3.196, 11.472]], "Si": [[12.515, 7.864, 4.83], [0.954, 2.149, 1.757], [12.576, 11.168, 0.258], [1.339, 13.59, 7.803], [13.35, 4.805, 5.186], [8.47, 9.77, 12.162], [4.395, 11.681, 3.172], [8.034, 6.556, 7.788], [7.483, 1.022, 12.775], [9.368, 13.837, 12.245], [1.386, 7.297, 3.118], [6.802, 7.47, 1.547], [6.834, 12.885, 1.02], [1.439, 6.485, 10.019], [1.472, 2.247, 5.359], [8.524, 7.561, 4.575], [12.756, 7.265, 11.389], [9.225, 1.345, 4.186], [1.576, 1.73, 13.021], [7.799, 9.561, 1.749], [7.358, 7.196, 10.005], [10.6, 6.325, 12.008], [2.395, 8.975, 4.446], [8.526, 7.478, 12.074], [1.286, 12.993, 10.651], [6.937, 13.019, 4.877], [10.437, 13.412, 2.134], [10.551, 6.681, 5.34], [0.036, 10.446, 6.786], [6.364, 0.103, 2.96], [8.587, 0.808, 7.59], [5.682, 10.703, 1.374], [4.15, 4.673, 10.368], [1.425, 5.298, 11.985], [9.29, 10.413, 0.181], [9.094, 12.733, 0.341], [0.065, 11.308, 11.816], [13.728, 9.347, 10.581], [8.821, 12.449, 10.307], [9.885, 3.467, 12.459], [6.56, 3.496, 8.953], [1.016, 5.007, 3.586], [4.66, 8.363, 2.07], [6.329, 10.33, 11.509]]}}, "structure_relaxed_by_dft": {"cubic_cell_side_angstrom": 14.014, "positions_angstrom": {"Se": [[8.092, 3.069, 13.844], [12.311, 12.308, 2.247], [9.902, 13.13, 8.315], [11.179, 9.313, 0.298], [12.745, 9.908, 8.573], [4.057, 13.94, 3.108], [2.807, 3.847, 4.508], [0.693, 10.598, 13.983], [7.669, 6.067, 3.083], [1.929, 8.676, 10.288], [13.75, 3.114, 6.697], [9.024, 9.614, 3.63], [12.154, 12.384, 12.382], [4.571, 8.023, 4.284], [10.337, 6.312, 7.585], [2.691, 12.118, 9.036], [13.902, 0.202, 9.492], [4.778, 10.2, 13.154], [6.774, 4.664, 7.051], [13.96, 4.219, 1.753], [5.645, 0.436, 13.614], [6.537, 4.959, 10.708], [2.25, 10.905, 3.32], [2.681, 7.296, 1.214], [6.618, 0.213, 6.792], [6.512, 12.351, 10.307], [13.315, 6.0, 9.52], [5.715, 8.687, 9.848], [3.105, 5.648, 8.624], [2.74, 1.075, 6.874], [10.793, 1.571, 2.51], [10.946, 1.479, 12.105], [2.773, 0.012, 12.096], [11.208, 4.759, 4.232], [9.878, 2.254, 6.118], [6.958, 6.569, 13.431], [2.085, 9.231, 6.699], [13.203, 7.692, 2.585], [9.76, 10.466, 10.37], [0.252, 12.572, 6.153], [3.674, 5.089, 12.494], [7.335, 8.192, 6.449], [2.916, 2.437, 0.755], [4.618, 2.504, 9.515], [12.505, 10.112, 5.155], [8.298, 1.97, 9.431], [13.755, 6.753, 6.313], [9.327, 13.045, 4.419], [7.176, 2.139, 3.404], [11.029, 5.065, 13.889], [0.141, 6.67, 13.171], [10.015, 4.629, 10.605], [13.81, 0.885, 0.289], [0.627, 0.933, 3.708], [5.683, 11.163, 5.182], [0.682, 3.134, 11.495]], "Si": [[12.488, 7.882, 4.778], [0.894, 2.17, 1.803], [12.52, 11.163, 0.26], [1.358, 13.542, 7.86], [13.312, 4.791, 5.215], [8.459, 9.789, 12.102], [4.421, 11.665, 3.244], [8.053, 6.497, 7.783], [7.17, 1.55, 12.284], [9.07, 0.111, 12.235], [1.404, 7.258, 3.136], [6.765, 7.499, 1.498], [6.718, 12.922, 0.91], [1.486, 6.448, 10.015], [1.433, 2.246, 5.409], [8.505, 7.587, 4.557], [12.795, 7.268, 11.375], [9.213, 1.37, 4.137], [1.56, 1.678, 13.086], [7.702, 9.615, 1.749], [7.376, 7.115, 10.017], [10.649, 6.338, 12.016], [2.48, 8.918, 4.438], [8.583, 7.496, 12.051], [1.333, 12.932, 10.721], [6.901, 13.025, 4.864], [10.316, 13.387, 2.063], [10.532, 6.677, 5.307], [0.078, 10.376, 6.782], [6.334, 0.053, 2.904], [8.682, 0.861, 7.483], [5.629, 10.783, 1.39], [4.216, 4.612, 10.332], [1.454, 5.233, 11.967], [9.176, 10.47, 0.164], [8.979, 12.811, 0.237], [0.07, 11.258, 11.853], [13.764, 9.327, 10.563], [8.838, 12.595, 10.34], [9.925, 3.472, 12.644], [6.63, 3.428, 8.95], [1.001, 4.991, 3.648], [4.601, 8.431, 1.955], [6.316, 10.332, 11.452]]}}, "run_times": ["melt and quench on a learned NEP in LAMMPS, and an anneal on PET-MAD-S 1.6, 6 runs (100 atoms): 1,025 to 1,618 s each on 4 vCPUs (AMD EPYC).", "r²SCAN+rVV10 relaxation in VASP, 6 runs (100 atoms): 520 to 2,048 s each on 16 vCPUs (AMD EPYC, Intel Xeon).", "r²SCAN response to a field in VASP, 4 runs (100 atoms): 1,579 to 2,584 s each on 16 vCPUs (AMD EPYC, Intel Xeon).", "r²SCAN+rVV10 force constants in VASP, 4 runs (100 atoms): 513 to 902 s each on 16 vCPUs (AMD EPYC, Intel Xeon).", "r²SCAN+rVV10 elastic constants in VASP, 6 runs (100 atoms): 1,045 to 1,796 s each on 16 vCPUs (AMD EPYC, Intel Xeon).", "HSE06 levels in VASP, 4 runs (100 atoms): 82 to 238 s each on 16 vCPUs (AMD EPYC, Intel Xeon).", "r²SCAN optical spectrum in VASP, 4 runs (100 atoms): 443 to 926 s each on 16 vCPUs (AMD EPYC, Intel Xeon)."]}